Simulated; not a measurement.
{"formula": "HfZrON2", "space_group": "I4mm", "property": "Raman spectrum", "method": {"name": "harmonic modes at Γ, from force constants, Born charges and Raman tensors by perturbation theory in r²SCAN, with Placzek's formula for a powder's areas at 532 nm and 300 K, off resonance", "program": "The DFT code, with our own scripts for the modes, their symmetries and their areas", "known_error": "In our tests on 40 insulators, half of 110 measured Raman lines were met within 1.4%, and nine in ten within 7%; the line of largest area was the one that is measured strongest in 8 of 10 crystals (whose spectra we took from memory), and no efficiency was set against a measured one."}, "notes": ["Strongest means of largest area. Widths aren't calculated, and a narrow line may stand taller.", "Only a few kinds of bond are examined in naming a mode's motion, so it may also stretch others.", "Stability away from Γ wasn't calculated.", "The values leave out spin–orbit coupling.", "The remaining notes are on the crystal's structure and ground state.", "The gap in r²SCAN is typically 20 to 30% too narrow, by our tests."], "caution": "Some of these results are doubtful; see the notes after them.", "structure": {"cell": {"a": 4.001, "c": 10.955}, "sites": [["Hf", "2a", 0, 0, 0], ["Zr", "2a", 0, 0, 0.3565], ["O", "2a", 0, 0, 0.1773], ["N", "4b", 0, 0.5, 0.4302]], "relaxed_in": "r²SCAN", "starting_structure": "a calculated one from the Open Quantum Materials Database"}, "values": {"lines_allowed_by_symmetry": 8, "strongest_line_cm-1": 653, "strongest_line_percent_of_area": 39, "strongest_line_efficiency_1e-9_per_cm_per_sr": 370, "total_efficiency_1e-9_per_cm_per_sr": 940, "lines": [{"frequency_cm-1": 174, "symmetry": "E", "area_percent_of_strongest": 2, "kinetic_energy_and_motion": "O 93%"}, {"frequency_cm-1": 200, "symmetry": "E", "area_percent_of_strongest": 75, "kinetic_energy_and_motion": "Zr 63%, Hf 34%"}, {"frequency_cm-1": 313, "symmetry": "A1", "area_percent_of_strongest": 8, "kinetic_energy_and_motion": "Zr 59%, Hf 39%"}, {"frequency_cm-1": 381, "symmetry": "B1", "area_percent_of_strongest": 66, "kinetic_energy_and_motion": "N 100%"}, {"frequency_cm-1": 433, "symmetry": "E", "area_percent_of_strongest": 3, "kinetic_energy_and_motion": "N 87%"}, {"frequency_cm-1": 522, "symmetry": "A1", "area_percent_of_strongest": 1, "kinetic_energy_and_motion": "N 85%"}, {"frequency_cm-1": 653, "symmetry": "E", "area_percent_of_strongest": 100, "kinetic_energy_and_motion": "N 99%"}, {"frequency_cm-1": 777, "symmetry": "A1", "area_percent_of_strongest": "<1", "kinetic_energy_and_motion": "O 93%; stretches Hf–O and Zr–O"}], "optical_modes_by_where_symmetry_allows_them": {"Raman": "B1", "Raman and infrared": "3A1 + 4E"}, "mean_electronic_permittivity": 5.12}, "ground_state": {"method": "r²SCAN", "program": "dft", "energy_above_hull_meV_per_atom": 50, "magnetic_order": "none"}, "notes_on_the_results": {"notes": ["The line at 200 cm⁻¹ is 75% as strong as the strongest, so the calculation's error could make them change places.", "With a least direct gap of only 2.51 eV in r²SCAN, the Raman strengths are rough, and in our test a gap of 1.2 eV gave ZnO the wrong strongest line. They grow fast as a gap narrows, so any error in the gap shows in them, and a laser of 2.33 eV that is near the real gap, or above it, gives other strengths, by resonance.", "Polar modes are given at their transverse frequencies, with only the Raman area that is scattered within about 15 cm⁻¹ of those. Their longitudinal and oblique waves scatter at other frequencies, up to 943 cm⁻¹, and are left out of the lines, the total and the shares.", "The remaining notes are on the crystal's structure and ground state.", "The crystal's relaxation began in space group Cm with 5 atoms in the primitive cell, and ended within 0.03 Å of the higher symmetry of space group I4mm."]}, "run_times": {"this_property": ["r²SCAN DFPT Γ-point phonons, permittivity and Born charges with their ground state (5 atoms, 200 k-points, further k-points of its own for the field's response): 35 s on 4 vCPUs (AMD EPYC).", "r²SCAN DFPT Raman tensors and χ⁽²⁾ with their ground state (5 atoms, 6×6×6 k-mesh, 8×8×8 k-mesh for the density and further k-points of its own for the field's response): 59 s on 16 vCPUs (Intel Xeon).", "Together these used 18 vCPU-minutes."]}}